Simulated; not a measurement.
{"material": "amorphous Al₀.₉Mg₀.₁O₀.₈₈N₀.₃₈ on GaN", "family": "amorphous insulators on GaN and silicon carbide", "design": {"channel": "GaN", "host": "Al", "guest": "Mg", "share": 0.1, "nitrogen": 0.3}, "what": "one periodic stack of amorphous Al₀.₉Mg₀.₁O₀.₈₈N₀.₃₈ and GaN(0001), with two interfaces", "formula": "Al55Ga120Mg6H18N145O60", "method": "Quenched from the melt with the learned potential PET-MAD, and partly relaxed in r²SCAN with the channel's inner planes held. The barriers use this stack's line-up, HSE06 edges for the channel, and dielectric-dependent PBE0 edges for the vibrating glass. The channel is two mirrored halves, whose backs are capped with hydrogen and face each other across a gap.", "check_against_measurements": {"summary": "Barriers for holes were compared with 18 photoemission values from three groups, mostly of simple oxides on GaN. A change of insulator within one group's values was 0.63 eV off, against 1.03 eV for predicting no change, but among the metal oxides alone it was hardly better than predicting no change. Barriers for electrons failed the same check (1.6 eV off, no better than no change), and oxynitrides, the interface's own dipole and the other properties are unchecked.", "properties": {"barrier for holes": {"bar": "missed, with an error in a change of 0.63 eV, where 0.5 was allowed and predicting no change gives 1.03", "least_change_taken_as_resolved": "0.65 eV"}}, "failed": {"barrier for electrons": "an error in a change of 1.63 eV, against a bar of 0.50 and 1.60 for predicting no change"}}, "known_limit": "Against 12 measured cases on GaN and SiC, ten of this method's conduction edges were within about 0.8 eV, as often high as low. MgO's was about 3 eV too low, and that of an oxide of Al and Ti 1.5 eV too high. So a change in the barrier for electrons between insulators was no better than predicting none.", "caveats": ["By our own rule, a cell is partly crystallised if its cations' strongest Bragg peak is over half a perfect crystal's. Glassy ones have 0.15 to 0.4 of it, and some lie between.", "The hybrid's gaps of these glasses can miss those of real films by about 2 eV either way. Silica's is 9.9 eV against a measured 8.9 (Afanas'ev and Stesmans, 2000), and MgO's barriers on GaN are 2.3 eV for holes and 0.1 for electrons, against a measured 1.2 and 2.8 (Supardan and colleagues, 2019)."], "against_photoemission": "This very pair wasn't compared. In the check's Al₂O₃ on GaN, the insulator's conduction edge over the channel's valence edge is 0.13 eV above the median of 3 series of measurements (whose values span 0.8 eV), and the barrier for holes is within 0.1 eV of the median of 2 series of measurements (whose values span 0.8 eV). Nitrogen moves the valence edge, and this design may miss by another amount.", "quench_ps": 13.8, "partly_crystallised": false, "strongest_bragg_peak_of_the_cations": 0.234, "barriers_ev": {"electrons": 3.015, "holes": -0.666}, "r2scan_gap_at_one_k_point_ev": 0.142, "largest_force_left_ev_angstrom": 0.604, "structure_from_learned_potential": {"lattice_angstrom": [[9.567, 5.524, 0.0], [-9.567, 5.524, 0.0], [0.0, 0.0, 47.623]], "sites_fractional": [["Ga", 0.0024, 0.5025, 0.5849], ["Ga", 0.1708, 0.8375, 0.5905], ["Ga", 0.0128, 0.0046, 0.5894], ["Ga", 0.1597, 0.3294, 0.5905], ["Ga", 0.3333, 0.6664, 0.5864], ["Ga", 0.3382, 0.1756, 0.5865], ["Ga", 0.5069, 0.5058, 0.5893], ["Ga", 0.6674, 0.8348, 0.5884], ["Ga", 0.5028, 0.0128, 0.589], ["Ga", 0.6755, 0.3405, 0.5871], ["Ga", 0.8404, 0.6776, 0.5893], ["Ga", 0.8292, 0.1634, 0.5908], ["N", 0.1689, 0.6705, 0.5749], ["N", 0.3337, 0.0042, 0.5758], ["N", 0.171, 0.1723, 0.5743], ["N", 0.3342, 0.4976, 0.5769], ["N", 0.5014, 0.8407, 0.5768], ["N", 0.5086, 0.341, 0.575], ["N", 0.6703, 0.6709, 0.5753], ["N", 0.8376, 0.0001, 0.5769], ["N", 0.6706, 0.1719, 0.5751], ["N", 0.839, 0.5091, 0.575], ["N", 0.0073, 0.8373, 0.5751], ["N", 0.9954, 0.3321, 0.5754], ["Ga", 0.1669, 0.6681, 0.5338], ["Ga", 0.3329, 1.0, 0.5345], ["Ga", 0.1665, 0.1672, 0.534], ["Ga", 0.333, 0.4981, 0.5349], ["Ga", 0.5009, 0.8351, 0.5346], ["Ga", 0.5011, 0.3346, 0.534], ["Ga", 0.6673, 0.667, 0.5343], ["Ga", 0.8345, 0.0003, 0.5352], ["Ga", 0.6678, 0.1672, 0.5342], ["Ga", 0.8336, 0.5015, 0.5338], ["Ga", 0.0011, 0.8341, 0.5345], ["Ga", 0.9994, 0.332, 0.5344], ["N", 0.0, 0.5, 0.5212], ["N", 0.1667, 0.8333, 0.5212], ["N", 0.0, 0.0, 0.5212], ["N", 0.1667, 0.3333, 0.5212], ["N", 0.3333, 0.6667, 0.5212], ["N", 0.3333, 0.1667, 0.5212], ["N", 0.5, 0.5, 0.5212], ["N", 0.6667, 0.8333, 0.5212], ["N", 0.5, 0.0, 0.5212], ["N", 0.6667, 0.3333, 0.5212], ["N", 0.8333, 0.6667, 0.5212], ["N", 0.8333, 0.1667, 0.5212], ["Ga", 0.0, 0.5, 0.4801], ["Ga", 0.1667, 0.8333, 0.4801], ["Ga", 0.0, 0.0, 0.4801], ["Ga", 0.1667, 0.3333, 0.4801], ["Ga", 0.3333, 0.6667, 0.4801], ["Ga", 0.3333, 0.1667, 0.4801], ["Ga", 0.5, 0.5, 0.4801], ["Ga", 0.6667, 0.8333, 0.4801], ["Ga", 0.5, 0.0, 0.4801], ["Ga", 0.6667, 0.3333, 0.4801], ["Ga", 0.8333, 0.6667, 0.4801], ["Ga", 0.8333, 0.1667, 0.4801], ["N", 0.1667, 0.6667, 0.4666], ["N", 0.3333, 1.0, 0.4666], ["N", 0.1667, 0.1667, 0.4666], ["N", 0.3333, 0.5, 0.4666], ["N", 0.5, 0.8333, 0.4666], ["N", 0.5, 0.3333, 0.4666], ["N", 0.6667, 0.6667, 0.4666], ["N", 0.8333, 1.0, 0.4666], ["N", 0.6667, 0.1667, 0.4666], ["N", 0.8333, 0.5, 0.4666], ["N", 0.0, 0.8333, 0.4666], ["N", 1.0, 0.3333, 0.4666], ["Ga", 0.1667, 0.6667, 0.4256], ["Ga", 0.3333, 1.0, 0.4256], ["Ga", 0.1667, 0.1667, 0.4256], ["Ga", 0.3333, 0.5, 0.4256], ["Ga", 0.5, 0.8333, 0.4256], ["Ga", 0.5, 0.3333, 0.4256], ["Ga", 0.6667, 0.6667, 0.4256], ["Ga", 0.8333, 1.0, 0.4256], ["Ga", 0.6667, 0.1667, 0.4256], ["Ga", 0.8333, 0.5, 0.4256], ["Ga", 0.0, 0.8333, 0.4256], ["Ga", 1.0, 0.3333, 0.4256], ["N", 0.0, 0.5, 0.4121], ["N", 0.1667, 0.8333, 0.4121], ["N", 0.0, 0.0, 0.4121], ["N", 0.1667, 0.3333, 0.4121], ["N", 0.3333, 0.6667, 0.4121], ["N", 0.3333, 0.1667, 0.4121], ["N", 0.5, 0.5, 0.4121], ["N", 0.6667, 0.8333, 0.4121], ["N", 0.5, 0.0, 0.4121], ["N", 0.6667, 0.3333, 0.4121], ["N", 0.8333, 0.6667, 0.4121], ["N", 0.8333, 0.1667, 0.4121], ["Ga", 0.0, 0.5, 0.371], ["Ga", 0.1667, 0.8333, 0.371], ["Ga", 0.0, 0.0, 0.371], ["Ga", 0.1667, 0.3333, 0.371], ["Ga", 0.3333, 0.6667, 0.371], ["Ga", 0.3333, 0.1667, 0.371], ["Ga", 0.5, 0.5, 0.371], ["Ga", 0.6667, 0.8333, 0.371], ["Ga", 0.5, 0.0, 0.371], ["Ga", 0.6667, 0.3333, 0.371], ["Ga", 0.8333, 0.6667, 0.371], ["Ga", 0.8333, 0.1667, 0.371], ["N", 0.1667, 0.6667, 0.3576], ["N", 0.3333, 1.0, 0.3576], ["N", 0.1667, 0.1667, 0.3576], ["N", 0.3333, 0.5, 0.3576], ["N", 0.5, 0.8333, 0.3576], ["N", 0.5, 0.3333, 0.3576], ["N", 0.6667, 0.6667, 0.3576], ["N", 0.8333, 1.0, 0.3576], ["N", 0.6667, 0.1667, 0.3576], ["N", 0.8333, 0.5, 0.3576], ["N", 0.0, 0.8333, 0.3576], ["N", 1.0, 0.3333, 0.3576], ["H", 0.3333, 1.0, 0.3362], ["H", 0.1667, 0.1667, 0.3362], ["H", 0.3333, 0.5, 0.3362], ["H", 0.5, 0.8333, 0.3362], ["H", 0.6667, 0.6667, 0.3362], ["H", 0.6667, 0.1667, 0.3362], ["H", 0.8333, 0.5, 0.3362], ["H", 0.0, 0.8333, 0.3362], ["H", 1.0, 0.3333, 0.3362], ["Ga", 0.9975, 0.493, 0.0004], ["Ga", 0.1611, 0.8276, 0.0017], ["Ga", 0.997, 0.9969, 0.9984], ["Ga", 0.1684, 0.3293, 0.9966], ["Ga", 0.3275, 0.6599, 0.9979], ["Ga", 0.3319, 0.1657, 0.0012], ["Ga", 0.4984, 0.4965, 0.0047], ["Ga", 0.669, 0.8317, 0.002], ["Ga", 0.4938, 0.9919, 0.0008], ["Ga", 0.6651, 0.3251, 0.0006], ["Ga", 0.8337, 0.6614, 0.0043], ["Ga", 0.8379, 0.1651, 0.0003], ["N", 0.1628, 0.6606, 0.0136], ["N", 0.3291, 0.9965, 0.0135], ["N", 0.1643, 0.1626, 0.0127], ["N", 0.3298, 0.4973, 0.0131], ["N", 0.4963, 0.8262, 0.0121], ["N", 0.5015, 0.3289, 0.0145], ["N", 0.667, 0.6636, 0.0152], ["N", 0.8331, 0.9988, 0.0139], ["N", 0.6646, 0.1577, 0.013], ["N", 0.8308, 0.4911, 0.014], ["N", 0.9981, 0.8325, 0.0139], ["N", 0.0047, 0.332, 0.0132], ["Ga", 0.1663, 0.6654, 0.0547], ["Ga", 0.3329, 0.9999, 0.0549], ["Ga", 0.166, 0.1667, 0.054], ["Ga", 0.331, 0.4994, 0.0544], ["Ga", 0.499, 0.8319, 0.0543], ["Ga", 0.5005, 0.3322, 0.0555], ["Ga", 0.6667, 0.6667, 0.056], ["Ga", 0.8341, 0.0005, 0.0548], ["Ga", 0.6669, 0.1653, 0.0546], ["Ga", 0.8333, 0.498, 0.0553], ["Ga", 0.0006, 0.8349, 0.0551], ["Ga", 0.0016, 0.3334, 0.0543], ["N", 0.0, 0.5, 0.068], ["N", 0.1667, 0.8333, 0.068], ["N", 0.0, 0.0, 0.068], ["N", 0.1667, 0.3333, 0.068], ["N", 0.3333, 0.6667, 0.068], ["N", 0.3333, 0.1667, 0.068], ["N", 0.5, 0.5, 0.068], ["N", 0.6667, 0.8333, 0.068], ["N", 0.5, 0.0, 0.068], ["N", 0.6667, 0.3333, 0.068], ["N", 0.8333, 0.6667, 0.068], ["N", 0.8333, 0.1667, 0.068], ["Ga", 0.0, 0.5, 0.1091], ["Ga", 0.1667, 0.8333, 0.1091], ["Ga", 0.0, 0.0, 0.1091], ["Ga", 0.1667, 0.3333, 0.1091], ["Ga", 0.3333, 0.6667, 0.1091], ["Ga", 0.3333, 0.1667, 0.1091], ["Ga", 0.5, 0.5, 0.1091], ["Ga", 0.6667, 0.8333, 0.1091], ["Ga", 0.5, 0.0, 0.1091], ["Ga", 0.6667, 0.3333, 0.1091], ["Ga", 0.8333, 0.6667, 0.1091], ["Ga", 0.8333, 0.1667, 0.1091], ["N", 0.1667, 0.6667, 0.1225], ["N", 0.3333, 1.0, 0.1225], ["N", 0.1667, 0.1667, 0.1225], ["N", 0.3333, 0.5, 0.1225], ["N", 0.5, 0.8333, 0.1225], ["N", 0.5, 0.3333, 0.1225], ["N", 0.6667, 0.6667, 0.1225], ["N", 0.8333, 1.0, 0.1225], ["N", 0.6667, 0.1667, 0.1225], ["N", 0.8333, 0.5, 0.1225], ["N", 0.0, 0.8333, 0.1225], ["N", 1.0, 0.3333, 0.1225], ["Ga", 0.1667, 0.6667, 0.1636], ["Ga", 0.3333, 1.0, 0.1636], ["Ga", 0.1667, 0.1667, 0.1636], ["Ga", 0.3333, 0.5, 0.1636], ["Ga", 0.5, 0.8333, 0.1636], ["Ga", 0.5, 0.3333, 0.1636], ["Ga", 0.6667, 0.6667, 0.1636], ["Ga", 0.8333, 1.0, 0.1636], ["Ga", 0.6667, 0.1667, 0.1636], ["Ga", 0.8333, 0.5, 0.1636], ["Ga", 0.0, 0.8333, 0.1636], ["Ga", 1.0, 0.3333, 0.1636], ["N", 0.0, 0.5, 0.1771], ["N", 0.1667, 0.8333, 0.1771], ["N", 0.0, 0.0, 0.1771], ["N", 0.1667, 0.3333, 0.1771], ["N", 0.3333, 0.6667, 0.1771], ["N", 0.3333, 0.1667, 0.1771], ["N", 0.5, 0.5, 0.1771], ["N", 0.6667, 0.8333, 0.1771], ["N", 0.5, 0.0, 0.1771], ["N", 0.6667, 0.3333, 0.1771], ["N", 0.8333, 0.6667, 0.1771], ["N", 0.8333, 0.1667, 0.1771], ["Ga", 0.0, 0.5, 0.2181], ["Ga", 0.1667, 0.8333, 0.2181], ["Ga", 0.0, 0.0, 0.2181], ["Ga", 0.1667, 0.3333, 0.2181], ["Ga", 0.3333, 0.6667, 0.2181], ["Ga", 0.3333, 0.1667, 0.2181], ["Ga", 0.5, 0.5, 0.2181], ["Ga", 0.6667, 0.8333, 0.2181], ["Ga", 0.5, 0.0, 0.2181], ["Ga", 0.6667, 0.3333, 0.2181], ["Ga", 0.8333, 0.6667, 0.2181], ["Ga", 0.8333, 0.1667, 0.2181], ["N", 0.1667, 0.6667, 0.2316], ["N", 0.3333, 1.0, 0.2316], ["N", 0.1667, 0.1667, 0.2316], ["N", 0.3333, 0.5, 0.2316], ["N", 0.5, 0.8333, 0.2316], ["N", 0.5, 0.3333, 0.2316], ["N", 0.6667, 0.6667, 0.2316], ["N", 0.8333, 1.0, 0.2316], ["N", 0.6667, 0.1667, 0.2316], ["N", 0.8333, 0.5, 0.2316], ["N", 0.0, 0.8333, 0.2316], ["N", 1.0, 0.3333, 0.2316], ["H", 0.3333, 1.0, 0.253], ["H", 0.1667, 0.1667, 0.253], ["H", 0.3333, 0.5, 0.253], ["H", 0.5, 0.8333, 0.253], ["H", 0.6667, 0.6667, 0.253], ["H", 0.6667, 0.1667, 0.253], ["H", 0.8333, 0.5, 0.253], ["H", 0.0, 0.8333, 0.253], ["H", 1.0, 0.3333, 0.253], ["O", 0.2998, 0.8299, 0.9099], ["O", 0.0979, 0.7286, 0.856], ["Mg", 0.4821, 0.8653, 0.8887], ["Al", 0.8481, 0.5258, 0.6411], ["O", 0.1658, 0.3436, 0.7257], ["Al", 0.59, 0.947, 0.7224], ["O", 0.8283, 0.6471, 0.9645], ["Al", 0.0732, 0.6573, 0.7556], ["O", 0.497, 0.3253, 0.8257], ["Mg", 0.9463, 0.2847, 0.8149], ["Al", 0.6291, 0.3688, 0.7998], ["O", 0.5481, 0.5171, 0.6293], ["Al", 0.4445, 0.2741, 0.8921], ["Mg", 0.2737, 0.9759, 0.7365], ["O", 0.2273, 0.4176, 0.8614], ["N", 0.1765, 0.8257, 0.6314], ["O", 0.3736, 0.7638, 0.857], ["Al", 0.9462, 0.0955, 0.6419], ["O", 0.9782, 0.6082, 0.7886], ["O", 0.9765, 0.421, 0.846], ["O", 0.8945, 0.1989, 0.734], ["N", 0.4809, 0.0147, 0.7349], ["O", 0.1408, 0.7946, 0.9627], ["N", 0.9312, 0.8312, 0.7871], ["Al", 0.0072, 0.1805, 0.939], ["Al", 0.8312, 0.3146, 0.9447], ["Al", 0.6702, 0.6408, 0.9538], ["Al", 0.2339, 0.575, 0.7902], ["Al", 0.4305, 0.7853, 0.7618], ["Al", 0.6722, 0.5109, 0.741], ["O", 0.7196, 0.9776, 0.6976], ["Al", 0.8239, 0.8959, 0.9371], ["Al", 0.5257, 0.3516, 0.6398], ["Al", 0.6347, 0.0668, 0.6529], ["N", 0.6086, 0.3269, 0.8758], ["Al", 0.8748, 0.0582, 0.7577], ["N", 0.6567, 0.5261, 0.7792], ["Al", 0.3633, 0.7395, 0.6919], ["Al", 0.4893, 0.5294, 0.7707], ["Al", 0.6414, 0.4556, 0.8501], ["N", 0.4636, 0.7567, 0.7235], ["N", 0.5755, 0.1948, 0.7827], ["N", 0.2648, 0.2678, 0.6783], ["N", 0.9608, 0.1007, 0.6797], ["N", 0.4639, 0.8848, 0.6638], ["Al", 0.3202, 0.5987, 0.8713], ["Al", 0.9787, 0.6544, 0.9481], ["O", 0.5114, 0.5012, 0.9652], ["O", 0.1647, 0.5646, 0.8921], ["N", 0.0183, 0.5082, 0.7332], ["Al", 0.0945, 0.0016, 0.7928], ["Al", 0.3644, 0.3547, 0.9481], ["N", 0.7905, 0.5143, 0.826], ["Al", 0.1171, 0.2779, 0.6914], ["Al", 0.9808, 0.3348, 0.6432], ["Al", 0.2074, 0.2022, 0.6434], ["N", 0.8139, 0.1484, 0.6313], ["O", 0.9647, 0.4873, 0.959], ["O", 0.3603, 0.2283, 0.6246], ["O", 0.3016, 0.6686, 0.959], ["Al", 0.6307, 0.1946, 0.8905], ["O", 0.8936, 0.9338, 0.7317], ["Al", 0.6464, 0.0648, 0.7793], ["Al", 0.5409, 0.6528, 0.705], ["O", 0.6653, 0.2836, 0.9607], ["Al", 0.4927, 0.1533, 0.9485], ["O", 0.4463, 0.9824, 0.9613], ["O", 0.4781, 0.9169, 0.7895], ["N", 0.0467, 0.0141, 0.6291], ["O", 0.0015, 0.5049, 0.6285], ["Al", 0.3529, 0.9543, 0.6494], ["Al", 0.1696, 0.6615, 0.6418], ["Al", 0.9398, 0.8207, 0.7485], ["O", 0.3493, 0.3563, 0.7734], ["O", 0.2459, 0.7022, 0.7649], ["N", 0.8716, 0.5344, 0.6787], ["O", 0.4438, 0.4063, 0.9143], ["N", 0.3409, 0.9997, 0.8313], ["N", 0.8542, 0.6903, 0.6297], ["Al", 0.3016, 0.8211, 0.9462], ["O", 0.3127, 0.6561, 0.6256], ["Al", 0.0188, 0.5162, 0.6959], ["Al", 0.3695, 0.193, 0.6889], ["N", 0.189, 0.3267, 0.9567], ["Al", 0.5606, 0.5932, 0.8972], ["Al", 0.835, 0.6431, 0.7965], ["O", 0.978, 0.0029, 0.9602], ["Al", 0.5324, 0.194, 0.7437], ["O", 0.6927, 0.8063, 0.9644], ["N", 0.1066, 0.3878, 0.7849], ["O", 0.6313, 0.7902, 0.6278], ["Al", 0.995, 0.5753, 0.8288], ["Al", 0.0266, 0.8532, 0.6454], ["Al", 0.6898, 0.6805, 0.6449], ["O", 0.6929, 0.3783, 0.6264], ["O", 0.4202, 0.6366, 0.7823], ["O", 0.7064, 0.1847, 0.6809], ["O", 0.9783, 0.2006, 0.8635], ["O", 0.6815, 0.9592, 0.7549], ["N", 0.7095, 0.7187, 0.6831], ["O", 0.8293, 0.6578, 0.7301], ["O", 0.8767, 0.2012, 0.962], ["O", 0.0906, 0.8109, 0.739], ["Al", 0.835, 0.1276, 0.8907], ["Al", 0.1348, 0.7115, 0.8913], ["O", 0.1897, 0.6452, 0.8188], ["Al", 0.3388, 0.1636, 0.8355], ["O", 0.9972, 0.6721, 0.9133], ["O", 0.3757, 0.206, 0.9619], ["O", 0.304, 0.0279, 0.675], ["N", 0.0017, 0.355, 0.6807], ["Al", 0.1584, 0.2321, 0.8546], ["N", 0.8817, 0.0381, 0.9148], ["Mg", 0.178, 0.4925, 0.9338], ["Mg", 0.7056, 0.3489, 0.692], ["O", 0.039, 0.3223, 0.9129], ["O", 0.1844, 0.657, 0.6789], ["N", 0.1056, 0.2848, 0.6285], ["O", 0.2921, 0.2021, 0.8709], ["O", 0.8198, 0.1323, 0.7911], ["O", 0.5882, 0.5668, 0.8636], ["O", 0.7069, 0.7008, 0.9196], ["O", 0.7869, 0.2568, 0.9103], ["Al", 0.0573, 0.3892, 0.8758], ["O", 0.5347, 0.3122, 0.6741], ["O", 0.4727, 0.1458, 0.9128], ["O", 0.6649, 0.3553, 0.7307], ["Mg", 0.3361, 0.3421, 0.7314], ["O", 0.0527, 0.1118, 0.7705], ["O", 0.4498, 0.6637, 0.898], ["O", 0.3769, 0.1871, 0.7263], ["Al", 0.4711, 0.7421, 0.6456], ["Al", 0.8521, 0.6779, 0.6931], ["Al", 0.2674, 0.811, 0.8373], ["Al", 0.8534, 0.9213, 0.6949], ["Al", 0.4027, 0.0283, 0.7949], ["O", 0.428, 0.6319, 0.6749], ["O", 0.6503, 0.0482, 0.881], ["O", 0.9797, 0.8468, 0.6812], ["N", 0.5204, 0.5275, 0.7314], ["Al", 0.182, 0.2702, 0.7875], ["N", 0.1767, 0.1639, 0.8202], ["Al", 0.0427, 0.367, 0.7459], ["O", 0.506, 0.0655, 0.6269], ["O", 0.2544, 0.0172, 0.7774], ["Al", 0.8493, 0.1705, 0.6963]]}, "structure_after_r2scan": {"lattice_angstrom": [[9.567, 5.524, 0.0], [-9.567, 5.524, 0.0], [0.0, 0.0, 47.623]], "sites_fractional": [["Ga", 0.0, 0.5004, 0.5857], ["Ga", 0.168, 0.8347, 0.5907], ["Ga", 0.0109, 0.0026, 0.5898], ["Ga", 0.1572, 0.3267, 0.5911], ["Ga", 0.3312, 0.6647, 0.5869], ["Ga", 0.3363, 0.1741, 0.5867], ["Ga", 0.5048, 0.5034, 0.5899], ["Ga", 0.6648, 0.8326, 0.5889], ["Ga", 0.501, 0.0113, 0.5892], ["Ga", 0.6723, 0.3386, 0.5878], ["Ga", 0.8381, 0.6757, 0.5898], ["Ga", 0.8271, 0.1614, 0.5911], ["N", 0.1666, 0.668, 0.575], ["N", 0.3318, 0.0026, 0.5758], ["N", 0.169, 0.1705, 0.5743], ["N", 0.3328, 0.4962, 0.577], ["N", 0.4995, 0.839, 0.5768], ["N", 0.5067, 0.3397, 0.5749], ["N", 0.6679, 0.6689, 0.5755], ["N", 0.8352, 0.9978, 0.5769], ["N", 0.6687, 0.1708, 0.5752], ["N", 0.8368, 0.5069, 0.5752], ["N", 0.005, 0.8353, 0.5752], ["N", 0.9939, 0.331, 0.5754], ["Ga", 0.1665, 0.6677, 0.5341], ["Ga", 0.3326, 0.9998, 0.5348], ["Ga", 0.1663, 0.167, 0.5343], ["Ga", 0.3329, 0.4978, 0.5353], ["Ga", 0.5006, 0.8349, 0.5349], ["Ga", 0.5011, 0.3346, 0.5343], ["Ga", 0.667, 0.6668, 0.5347], ["Ga", 0.8342, 0.9999, 0.5355], ["Ga", 0.6676, 0.1673, 0.5346], ["Ga", 0.8335, 0.5014, 0.5343], ["Ga", 0.0008, 0.8339, 0.5348], ["Ga", 0.9991, 0.332, 0.5347], ["N", 0.0, 0.5, 0.5212], ["N", 0.1667, 0.8333, 0.5212], ["N", 0.0, 0.0, 0.5212], ["N", 0.1667, 0.3333, 0.5212], ["N", 0.3333, 0.6667, 0.5212], ["N", 0.3333, 0.1667, 0.5212], ["N", 0.5, 0.5, 0.5212], ["N", 0.6667, 0.8333, 0.5212], ["N", 0.5, 0.0, 0.5212], ["N", 0.6667, 0.3333, 0.5212], ["N", 0.8333, 0.6667, 0.5212], ["N", 0.8333, 0.1667, 0.5212], ["Ga", 0.0, 0.5, 0.4801], ["Ga", 0.1667, 0.8333, 0.4801], ["Ga", 0.0, 0.0, 0.4801], ["Ga", 0.1667, 0.3333, 0.4801], ["Ga", 0.3333, 0.6667, 0.4801], ["Ga", 0.3333, 0.1667, 0.4801], ["Ga", 0.5, 0.5, 0.4801], ["Ga", 0.6667, 0.8333, 0.4801], ["Ga", 0.5, 0.0, 0.4801], ["Ga", 0.6667, 0.3333, 0.4801], ["Ga", 0.8333, 0.6667, 0.4801], ["Ga", 0.8333, 0.1667, 0.4801], ["N", 0.1667, 0.6667, 0.4666], ["N", 0.3333, 1.0, 0.4666], ["N", 0.1667, 0.1667, 0.4666], ["N", 0.3333, 0.5, 0.4666], ["N", 0.5, 0.8333, 0.4666], ["N", 0.5, 0.3333, 0.4666], ["N", 0.6667, 0.6667, 0.4666], ["N", 0.8333, 1.0, 0.4666], ["N", 0.6667, 0.1667, 0.4666], ["N", 0.8333, 0.5, 0.4666], ["N", 0.0, 0.8333, 0.4666], ["N", 1.0, 0.3333, 0.4666], ["Ga", 0.1667, 0.6667, 0.4256], ["Ga", 0.3333, 1.0, 0.4256], ["Ga", 0.1667, 0.1667, 0.4256], ["Ga", 0.3333, 0.5, 0.4256], ["Ga", 0.5, 0.8333, 0.4256], ["Ga", 0.5, 0.3333, 0.4256], ["Ga", 0.6667, 0.6667, 0.4256], ["Ga", 0.8333, 1.0, 0.4256], ["Ga", 0.6667, 0.1667, 0.4256], ["Ga", 0.8333, 0.5, 0.4256], ["Ga", 0.0, 0.8333, 0.4256], ["Ga", 1.0, 0.3333, 0.4256], ["N", 0.0, 0.5, 0.4121], ["N", 0.1667, 0.8333, 0.4121], ["N", 0.0, 0.0, 0.4121], ["N", 0.1667, 0.3333, 0.4121], ["N", 0.3333, 0.6667, 0.4121], ["N", 0.3333, 0.1667, 0.4121], ["N", 0.5, 0.5, 0.4121], ["N", 0.6667, 0.8333, 0.4121], ["N", 0.5, 0.0, 0.4121], ["N", 0.6667, 0.3333, 0.4121], ["N", 0.8333, 0.6667, 0.4121], ["N", 0.8333, 0.1667, 0.4121], ["Ga", 0.0, 0.5, 0.371], ["Ga", 0.1667, 0.8333, 0.371], ["Ga", 0.0, 0.0, 0.371], ["Ga", 0.1667, 0.3333, 0.371], ["Ga", 0.3333, 0.6667, 0.371], ["Ga", 0.3333, 0.1667, 0.371], ["Ga", 0.5, 0.5, 0.371], ["Ga", 0.6667, 0.8333, 0.371], ["Ga", 0.5, 0.0, 0.371], ["Ga", 0.6667, 0.3333, 0.371], ["Ga", 0.8333, 0.6667, 0.371], ["Ga", 0.8333, 0.1667, 0.371], ["N", 0.1667, 0.6667, 0.3576], ["N", 0.3333, 1.0, 0.3576], ["N", 0.1667, 0.1667, 0.3576], ["N", 0.3333, 0.5, 0.3576], ["N", 0.5, 0.8333, 0.3576], ["N", 0.5, 0.3333, 0.3576], ["N", 0.6667, 0.6667, 0.3576], ["N", 0.8333, 1.0, 0.3576], ["N", 0.6667, 0.1667, 0.3576], ["N", 0.8333, 0.5, 0.3576], ["N", 0.0, 0.8333, 0.3576], ["N", 1.0, 0.3333, 0.3576], ["H", 0.3333, 1.0, 0.3362], ["H", 0.1667, 0.1667, 0.3362], ["H", 0.3333, 0.5, 0.3362], ["H", 0.5, 0.8333, 0.3362], ["H", 0.6667, 0.6667, 0.3362], ["H", 0.6667, 0.1667, 0.3362], ["H", 0.8333, 0.5, 0.3362], ["H", 0.0, 0.8333, 0.3362], ["H", 1.0, 0.3333, 0.3362], ["Ga", 0.9975, 0.4936, 0.9997], ["Ga", 0.1613, 0.8276, 0.0013], ["Ga", 0.9974, 0.9974, 0.9985], ["Ga", 0.1703, 0.3292, 0.9968], ["Ga", 0.328, 0.661, 0.9979], ["Ga", 0.3325, 0.1635, 0.0009], ["Ga", 0.4989, 0.4965, 0.0049], ["Ga", 0.6699, 0.8331, 0.0018], ["Ga", 0.4952, 0.9924, 0.0], ["Ga", 0.6654, 0.325, 0.9984], ["Ga", 0.8329, 0.6613, 0.0039], ["Ga", 0.8376, 0.1678, 0.9997], ["N", 0.1631, 0.6612, 0.0136], ["N", 0.3298, 0.9951, 0.0135], ["N", 0.1653, 0.1612, 0.0132], ["N", 0.3311, 0.499, 0.0134], ["N", 0.4973, 0.8272, 0.0123], ["N", 0.5016, 0.3285, 0.0144], ["N", 0.6674, 0.6646, 0.0153], ["N", 0.834, 0.0008, 0.0138], ["N", 0.6648, 0.1582, 0.013], ["N", 0.8301, 0.4911, 0.0138], ["N", 0.998, 0.8322, 0.0139], ["N", 0.0058, 0.3336, 0.0132], ["Ga", 0.1661, 0.6653, 0.0543], ["Ga", 0.3329, 0.9998, 0.0546], ["Ga", 0.1662, 0.1664, 0.054], ["Ga", 0.3311, 0.4997, 0.0543], ["Ga", 0.499, 0.8322, 0.054], ["Ga", 0.5008, 0.3319, 0.055], ["Ga", 0.667, 0.6669, 0.0558], ["Ga", 0.8342, 0.0011, 0.0545], ["Ga", 0.6668, 0.1655, 0.054], ["Ga", 0.8328, 0.4975, 0.0547], ["Ga", 0.0005, 0.8348, 0.0548], ["Ga", 0.0017, 0.3338, 0.054], ["N", 0.0, 0.5, 0.068], ["N", 0.1667, 0.8333, 0.068], ["N", 0.0, 0.0, 0.068], ["N", 0.1667, 0.3333, 0.068], ["N", 0.3333, 0.6667, 0.068], ["N", 0.3333, 0.1667, 0.068], ["N", 0.5, 0.5, 0.068], ["N", 0.6667, 0.8333, 0.068], ["N", 0.5, 0.0, 0.068], ["N", 0.6667, 0.3333, 0.068], ["N", 0.8333, 0.6667, 0.068], ["N", 0.8333, 0.1667, 0.068], ["Ga", 0.0, 0.5, 0.1091], ["Ga", 0.1667, 0.8333, 0.1091], ["Ga", 0.0, 0.0, 0.1091], ["Ga", 0.1667, 0.3333, 0.1091], ["Ga", 0.3333, 0.6667, 0.1091], ["Ga", 0.3333, 0.1667, 0.1091], ["Ga", 0.5, 0.5, 0.1091], ["Ga", 0.6667, 0.8333, 0.1091], ["Ga", 0.5, 0.0, 0.1091], ["Ga", 0.6667, 0.3333, 0.1091], ["Ga", 0.8333, 0.6667, 0.1091], ["Ga", 0.8333, 0.1667, 0.1091], ["N", 0.1667, 0.6667, 0.1225], ["N", 0.3333, 1.0, 0.1225], ["N", 0.1667, 0.1667, 0.1225], ["N", 0.3333, 0.5, 0.1225], ["N", 0.5, 0.8333, 0.1225], ["N", 0.5, 0.3333, 0.1225], ["N", 0.6667, 0.6667, 0.1225], ["N", 0.8333, 1.0, 0.1225], ["N", 0.6667, 0.1667, 0.1225], ["N", 0.8333, 0.5, 0.1225], ["N", 0.0, 0.8333, 0.1225], ["N", 1.0, 0.3333, 0.1225], ["Ga", 0.1667, 0.6667, 0.1636], ["Ga", 0.3333, 1.0, 0.1636], ["Ga", 0.1667, 0.1667, 0.1636], ["Ga", 0.3333, 0.5, 0.1636], ["Ga", 0.5, 0.8333, 0.1636], ["Ga", 0.5, 0.3333, 0.1636], ["Ga", 0.6667, 0.6667, 0.1636], ["Ga", 0.8333, 1.0, 0.1636], ["Ga", 0.6667, 0.1667, 0.1636], ["Ga", 0.8333, 0.5, 0.1636], ["Ga", 0.0, 0.8333, 0.1636], ["Ga", 1.0, 0.3333, 0.1636], ["N", 0.0, 0.5, 0.1771], ["N", 0.1667, 0.8333, 0.1771], ["N", 0.0, 0.0, 0.1771], ["N", 0.1667, 0.3333, 0.1771], ["N", 0.3333, 0.6667, 0.1771], ["N", 0.3333, 0.1667, 0.1771], ["N", 0.5, 0.5, 0.1771], ["N", 0.6667, 0.8333, 0.1771], ["N", 0.5, 0.0, 0.1771], ["N", 0.6667, 0.3333, 0.1771], ["N", 0.8333, 0.6667, 0.1771], ["N", 0.8333, 0.1667, 0.1771], ["Ga", 0.0, 0.5, 0.2181], ["Ga", 0.1667, 0.8333, 0.2181], ["Ga", 0.0, 0.0, 0.2181], ["Ga", 0.1667, 0.3333, 0.2181], ["Ga", 0.3333, 0.6667, 0.2181], ["Ga", 0.3333, 0.1667, 0.2181], ["Ga", 0.5, 0.5, 0.2181], ["Ga", 0.6667, 0.8333, 0.2181], ["Ga", 0.5, 0.0, 0.2181], ["Ga", 0.6667, 0.3333, 0.2181], ["Ga", 0.8333, 0.6667, 0.2181], ["Ga", 0.8333, 0.1667, 0.2181], ["N", 0.1667, 0.6667, 0.2316], ["N", 0.3333, 1.0, 0.2316], ["N", 0.1667, 0.1667, 0.2316], ["N", 0.3333, 0.5, 0.2316], ["N", 0.5, 0.8333, 0.2316], ["N", 0.5, 0.3333, 0.2316], ["N", 0.6667, 0.6667, 0.2316], ["N", 0.8333, 1.0, 0.2316], ["N", 0.6667, 0.1667, 0.2316], ["N", 0.8333, 0.5, 0.2316], ["N", 0.0, 0.8333, 0.2316], ["N", 1.0, 0.3333, 0.2316], ["H", 0.3333, 1.0, 0.253], ["H", 0.1667, 0.1667, 0.253], ["H", 0.3333, 0.5, 0.253], ["H", 0.5, 0.8333, 0.253], ["H", 0.6667, 0.6667, 0.253], ["H", 0.6667, 0.1667, 0.253], ["H", 0.8333, 0.5, 0.253], ["H", 0.0, 0.8333, 0.253], ["H", 1.0, 0.3333, 0.253], ["O", 0.2806, 0.8257, 0.9096], ["O", 0.0859, 0.7265, 0.8555], ["Mg", 0.4512, 0.9217, 0.8831], ["Al", 0.8418, 0.5224, 0.6419], ["O", 0.1594, 0.3372, 0.7259], ["Al", 0.5871, 0.9402, 0.7235], ["O", 0.8271, 0.6516, 0.9643], ["Al", 0.0647, 0.6521, 0.7566], ["O", 0.4863, 0.3217, 0.8275], ["Mg", 0.9268, 0.295, 0.8096], ["Al", 0.6188, 0.3681, 0.8015], ["O", 0.5446, 0.5145, 0.6297], ["Al", 0.44, 0.2641, 0.8925], ["Mg", 0.2725, 0.9693, 0.7415], ["O", 0.2156, 0.4168, 0.8599], ["N", 0.1716, 0.8207, 0.6312], ["O", 0.3687, 0.7607, 0.8594], ["Al", 0.941, 0.0901, 0.6423], ["O", 0.9662, 0.6037, 0.7894], ["O", 0.9575, 0.4135, 0.8432], ["O", 0.887, 0.1934, 0.7341], ["N", 0.4895, 0.0181, 0.7376], ["O", 0.1387, 0.7938, 0.9625], ["N", 0.9215, 0.8299, 0.7879], ["Al", 0.0138, 0.1771, 0.9409], ["Al", 0.8975, 0.3351, 0.9385], ["Al", 0.6676, 0.6405, 0.9533], ["Al", 0.2267, 0.5718, 0.7908], ["Al", 0.4246, 0.7811, 0.7629], ["Al", 0.6637, 0.5089, 0.742], ["O", 0.7133, 0.9736, 0.6979], ["Al", 0.8205, 0.8978, 0.9369], ["Al", 0.5182, 0.3481, 0.6412], ["Al", 0.63, 0.062, 0.6537], ["N", 0.6098, 0.3417, 0.8778], ["Al", 0.8661, 0.0531, 0.7586], ["N", 0.6458, 0.5229, 0.78], ["Al", 0.3567, 0.7362, 0.6926], ["Al", 0.4787, 0.523, 0.7713], ["Al", 0.6275, 0.4617, 0.8511], ["N", 0.4546, 0.7521, 0.724], ["N", 0.5662, 0.1935, 0.7847], ["N", 0.2637, 0.2683, 0.6782], ["N", 0.9561, 0.0967, 0.6798], ["N", 0.458, 0.8822, 0.6643], ["Al", 0.3112, 0.5937, 0.8729], ["Al", 0.9753, 0.6545, 0.948], ["O", 0.5131, 0.4987, 0.9658], ["O", 0.1442, 0.5586, 0.8895], ["N", 0.0131, 0.5049, 0.7337], ["Al", 0.0843, 0.9976, 0.7946], ["Al", 0.3695, 0.344, 0.9496], ["N", 0.7781, 0.5186, 0.8273], ["Al", 0.114, 0.2744, 0.6915], ["Al", 0.9753, 0.3292, 0.6439], ["Al", 0.2031, 0.1979, 0.6439], ["N", 0.8086, 0.1428, 0.6312], ["O", 0.9669, 0.4941, 0.9599], ["O", 0.3562, 0.2285, 0.6242], ["O", 0.305, 0.6711, 0.9593], ["Al", 0.6472, 0.2164, 0.8897], ["O", 0.8898, 0.9319, 0.7322], ["Al", 0.6315, 0.0583, 0.7768], ["Al", 0.531, 0.6464, 0.7059], ["O", 0.6596, 0.2806, 0.9608], ["Al", 0.4986, 0.1492, 0.9476], ["O", 0.4454, 0.9764, 0.9608], ["O", 0.4706, 0.9132, 0.7908], ["N", 0.0439, 0.0108, 0.6293], ["O", 0.9961, 0.501, 0.6284], ["Al", 0.3482, 0.951, 0.6494], ["Al", 0.1647, 0.6572, 0.6425], ["Al", 0.9337, 0.8186, 0.7495], ["O", 0.3391, 0.3498, 0.7746], ["O", 0.2391, 0.7012, 0.7659], ["N", 0.8659, 0.5308, 0.6793], ["O", 0.4423, 0.39, 0.9161], ["N", 0.3441, 0.9968, 0.8363], ["N", 0.8505, 0.6883, 0.63], ["Al", 0.298, 0.8184, 0.9457], ["O", 0.3087, 0.6544, 0.6257], ["Al", 0.014, 0.5129, 0.6967], ["Al", 0.3608, 0.1863, 0.6899], ["N", 0.1987, 0.3194, 0.9581], ["Al", 0.5375, 0.573, 0.8992], ["Al", 0.8224, 0.6425, 0.7972], ["O", 0.9771, 0.0013, 0.9604], ["Al", 0.5271, 0.1943, 0.7456], ["O", 0.6922, 0.8071, 0.9643], ["N", 0.0999, 0.3857, 0.7845], ["O", 0.6257, 0.7863, 0.628], ["Al", 0.9801, 0.5749, 0.8287], ["Al", 0.0245, 0.8513, 0.6464], ["Al", 0.6855, 0.6778, 0.6457], ["O", 0.6865, 0.3763, 0.6268], ["O", 0.4114, 0.6313, 0.7829], ["O", 0.7054, 0.1841, 0.6806], ["O", 0.978, 0.2049, 0.8668], ["O", 0.6731, 0.943, 0.7559], ["N", 0.7028, 0.7149, 0.6837], ["O", 0.822, 0.6553, 0.731], ["O", 0.8843, 0.2039, 0.9623], ["O", 0.0855, 0.8093, 0.7406], ["Al", 0.8269, 0.1198, 0.8899], ["Al", 0.1159, 0.7043, 0.891], ["O", 0.1819, 0.6401, 0.8196], ["Al", 0.3293, 0.1589, 0.8371], ["O", 0.98, 0.6663, 0.9131], ["O", 0.3743, 0.1922, 0.9619], ["O", 0.2937, 0.0268, 0.6731], ["N", 0.9991, 0.3529, 0.681], ["Al", 0.1519, 0.2318, 0.8556], ["N", 0.8828, 0.0432, 0.9154], ["Mg", 0.2283, 0.5042, 0.9309], ["Mg", 0.6996, 0.3438, 0.6934], ["O", 0.0445, 0.3399, 0.9204], ["O", 0.1787, 0.6554, 0.6793], ["N", 0.0996, 0.2794, 0.6286], ["O", 0.2842, 0.1989, 0.8724], ["O", 0.8061, 0.1304, 0.7892], ["O", 0.5586, 0.5628, 0.8643], ["O", 0.6897, 0.6958, 0.9191], ["O", 0.8055, 0.2695, 0.907], ["Al", 0.0448, 0.3919, 0.8721], ["O", 0.5283, 0.3029, 0.6749], ["O", 0.4782, 0.1338, 0.9113], ["O", 0.6566, 0.3532, 0.7318], ["Mg", 0.3269, 0.3332, 0.7328], ["O", 0.0444, 0.1083, 0.772], ["O", 0.395, 0.5997, 0.9048], ["O", 0.3671, 0.176, 0.7273], ["Al", 0.4664, 0.7392, 0.6464], ["Al", 0.8458, 0.674, 0.6942], ["Al", 0.2576, 0.8013, 0.8381], ["Al", 0.8484, 0.9183, 0.6956], ["Al", 0.4021, 0.0272, 0.799], ["O", 0.4211, 0.6287, 0.6754], ["O", 0.6498, 0.061, 0.8792], ["O", 0.9732, 0.8415, 0.6817], ["N", 0.5098, 0.5198, 0.7319], ["Al", 0.1723, 0.2663, 0.789], ["N", 0.1665, 0.1573, 0.8218], ["Al", 0.0378, 0.3631, 0.7457], ["O", 0.5022, 0.0609, 0.6269], ["O", 0.2487, 0.0094, 0.782], ["Al", 0.8449, 0.1661, 0.6967]]}, "definitions": "The barrier for holes is the channel's valence edge less the insulator's, and that for electrons is the insulator's conduction edge less the channel's. By our own rule, the glass's valence edge passes over one filled level for every 20 anions, which in oxides usually puts it 0.2 to 0.7 eV under the highest, and with nitrogen can put it further. Its conduction edge passes over up to as many empty levels that are spread over fewer than ten atoms.", "run_times": ["r²SCAN and HSE06 on the channel's crystal (4 atoms): 11 s on 16 vCPUs (Intel Xeon).", "melt, quench and vibrations of the glass with PET-MAD, 6 runs (131 atoms): 2,316 to 3,597 s each on 4 vCPUs (AMD EPYC).", "r²SCAN relaxation of the glass in the DFT code, 6 runs (131 atoms): 83 to 249 s each on 16 vCPUs (AMD EPYC, Intel Xeon).", "levels of the glass in the DFT code, once with HSE06 and twice with dielectric-dependent PBE0, 6 runs (131 atoms): 194 to 344 s each on 16 vCPUs (AMD EPYC, Intel Xeon).", "melt and quench of the insulator on the channel with PET-MAD, 10 runs (314 atoms): 769 to 3,253 s each on 16 vCPUs (AMD EPYC, Intel Xeon).", "r²SCAN relaxation of the stack in the DFT code, 10 runs (404 atoms): 302 to 786 s each on 16 vCPUs (AMD EPYC, Intel Xeon)."]}